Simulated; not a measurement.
{"property": "capture of carriers at a defect's level", "host": "diamond", "formula": "C", "space_group": "Fd-3m", "defect": "Co on a site of C", "symbol": "Co_C", "level": "(+1/0)", "series": ["Capture at the levels of Co_C in diamond", "Capture at the (+1/0) level of Co_C in diamond, alone and with a neighbouring defect", "Capture at the (+1/0) level of defects on a site of C in diamond", "Capture at the (+1/0) level of Co on a group-IV site, in several hosts"], "method": "Every value is calculated by DFT, and not measured, in our plane-wave PAW DFT code. Each is under its method's name: the screened hybrid HSE06; DD-r²SCAN, which is r²SCAN with a share of 1/ε∞ = 0.173 of unscreened exact exchange; the middle-range hybrid HISS; or plain r²SCAN, whose gap is too narrow. The cell has 216 sites, on r²SCAN's lattice, with a shifted 2×2×2 k-mesh and smooth cutoffs centred on 390 eV (HSE06 and HISS) and 510 eV (DD-r²SCAN and r²SCAN). Each charge's start came from a search of many sites, shapes and spins in r²SCAN and HSE06. HSE06 relaxed those starts. To find two states that a downhill path joins, one charge's structure is then given the other charge and relaxed. Each method relaxed both states at those spins, and followed each along the line through the minima, with closed shells kept unpolarised. Lower electronic states were searched for at both minima's structures, and not at the other points. The points take a looser SCF tolerance than the default, which moved a test's energy by under 0.2 meV. Where the carrier leaves its orbital on the defect, the difference of the two curves is extended as a straight line. Levels have Kumagai and Oba's correction (Phys. Rev. B 89, 195205), and count from that method's own band edges. Cross-sections follow Alkauskas, Yan and Van de Walle (Phys. Rev. B 90, 075202), on each method's anharmonic curves. All take HSE06's electron–phonon coupling with the bands within 26 meV of the edge, uncorrected for the cell's charge, and a point charge's Sommerfeld factor at HSE06's harmonic mean mass. That analysis is by our own code. There is no spin–orbit coupling, dispersion term, vibrational entropy or narrowing of the gap by vibrations.", "lab_check": {"result": "This kind missed most of the marks that were set before it was compared with measurements. Only its levels passed. The figures are HSE06's, mostly for Si, Ge and GaN, and no gate oxide or silicon nitride was checked.", "levels": "Passed in HSE06 and DD-r²SCAN, and missed in the other two. 55 of 57 were found, and missed by 0.13 eV on average (10% of the gap), and by up to 0.67. DD-r²SCAN's missed by 0.13, HISS's by 0.18 and r²SCAN's by 0.28. Differences within a host missed by 0.14 eV, which is 90% of their mean size, though those over 0.2 eV had the right sign in 93% of pairs. The only three in oxides (Ga₂O₃ and ZnO) were all about 0.4 eV too shallow (34 to 71% of their depth). HSE06's gaps of GaN and AlN are 8% too narrow, and the other hybrids' 5 to 16% too wide. Oxides' gaps may be further off.", "relaxation_energies": "Missed. 20 were too large by 0.17 eV on average (53% of the measured mean), as an offset and not a factor, and the other hybrids' were larger still. In GaN about 0.07 eV of that comes from how the measured ones are defined. Changes within a host were good to 28%, and those over 0.1 eV had the right sign in 96% of pairs. Ten phonon energies were 37% too low, largely as they leave out the ions beyond the cell.", "light": "Missed. All 16 energies were too low, by 0.45 eV on average (17%; DD-r²SCAN's missed by 12% and HISS's by 11%) and by up to 1.3 in ZnO, though changes over 0.2 eV within a host all had the right sign. Ten widths in GaN were within 11% on average, but their order was unreliable.", "cross_sections": "Missed badly. 30 of 44 got a value. The 16 that release under three times their relaxation energy were off by a median factor of 10, and by up to 10⁵. The other 14 were off by a median factor of about 6,000, and by up to 10¹⁰ or more, nearly all too low, as were all 7 at attractive centres.", "barriers": "Missed. The cross-sections' own had a value for only 11, which missed by 0.02 eV on average, or as much as their size. Of the 16 classical barriers on the curves, 8 were under 0.1 eV, and the rest were 0.12 to 2.3 eV. So a high barrier or a small cross-section here doesn't show that the real capture is slow."}, "known_error": "A random sample, of 69 levels of 25 defects, was repeated in HSE06 in a cell about twice as large, at one k-point. In gaps over 2 eV the levels moved by 0.3% of the gap on average, the relaxation energies by 1.5% of their mean and the barriers by 5% of theirs. In narrower gaps those were 1.3%, 7% and 27%, the last mostly in a few cases. Cross-sections typically moved under twofold, but at worst by over 10⁵ (in Ge). By the later, fuller set of those repeats, about one in nine distances between the minima, and one in seven Huang–Rhys factors, moved by 10% or more. Searching 26 crossings in all coordinates changed their barriers by about 20% of their mean, and lowered 5 by over 0.1 eV. In a small cell, VASP's HSE06 repeated 172 sums of the two relaxation energies to 0.3% of their mean in the wider gaps, and to 0.5% in the narrower. In one more it ended in another electronic state, and was 55% higher. A barrier that rests on an extended curve is rough. Searching 47 defects again, with three times the random moves, found a state that was over 0.1 eV lower at 5 of their 154 stable charges (3%), all in oxides.", "definitions": "Q is the mass-weighted distance along the straight line from the higher charge's minimum (x = 0) to the lower's (x = 1). A charge's relaxation energy is its energy at the other's structure above its own minimum. Its phonon energy is from the cell's curvature along Q about that minimum, and its Huang–Rhys factor counts the phonons in its relaxation. A barrier on the curves is the least classical energy at which the two states meet, with the carrier at its band's edge. Tunnelling or a crossing off the line can make a real activation energy far lower, and a repulsive centre's field adds to it. Marcus's is (released − λ)²/4λ, for the mean relaxation energy λ, where the two are within twofold. A capture is inverted if it releases more than the final charge's relaxation energy. Light's energies are vertical ones, between the level and that band's edge. They're given where they lie in the gap and both charges keep the carrier on the defect, and don't show that it glows. A width is at half height, for a Gaussian. It takes one vibration along the line for all those in the cell, and so is narrower than they would give wherever soft and stiff ones both take part. A cross-section is for direct capture by many phonons alone, into one final structure, and is the coefficient over √(3kT/m), with the density-of-states mass. It leaves out capture through excited or hydrogen-like states, other vibrations, Auger capture and light, so a real one can be far larger. The carrier is taken to be in its band, though many oxides trap holes by themselves. A host's atom between the sites, with an empty site beside it, has sometimes just swung aside by about 1 Å, with its bonds whole. A small v is a vacancy.", "band_gap_eV": {"HSE06": 5.29, "DD-r²SCAN": 5.59, "HISS": 6.02, "r²SCAN": 4.36}, "level_above_valence_band_eV": {"HSE06": 1.87, "DD-r²SCAN": 1.99, "HISS": 2.05, "r²SCAN": 1.61}, "distance_between_the_minima_u½Å": {"HSE06": 0.97, "DD-r²SCAN": 0.97, "HISS": 0.98, "r²SCAN": 0.94}, "longest_move_of_an_atom_Å": {"HSE06": 0.1, "DD-r²SCAN": 0.1, "HISS": 0.1, "r²SCAN": 0.1}, "states": [{"charge": 1, "net_spin_μB": 0, "structure_in_HSE06": "One Co lies on a 4-fold site of C, with 4 C at 1.74 Å.", "relaxation_energy_eV": {"HSE06": 0.27, "DD-r²SCAN": 0.27, "HISS": 0.28, "r²SCAN": 0.25}, "phonon_energy_meV": {"HSE06": 48, "DD-r²SCAN": 49, "HISS": 49, "r²SCAN": 48}, "Huang_Rhys_factor": {"HSE06": 5.6, "DD-r²SCAN": 5.6, "HISS": 5.8, "r²SCAN": 5.2}}, {"charge": 0, "net_spin_μB": 1, "structure_in_HSE06": "One Co lies on a 4-fold site of C, with 4 C at 1.73 to 1.75 Å.", "relaxation_energy_eV": {"HSE06": 0.25, "DD-r²SCAN": 0.26, "HISS": 0.27, "r²SCAN": 0.23}, "phonon_energy_meV": {"HSE06": 49, "DD-r²SCAN": 50, "HISS": 50, "r²SCAN": 48}, "Huang_Rhys_factor": {"HSE06": 5.2, "DD-r²SCAN": 5.2, "HISS": 5.4, "r²SCAN": 4.8}}], "electron_capture": {"reaction": "Co_C(+1) + e⁻ → Co_C(0)", "centre": "attractive", "energy_released_eV": {"HSE06": 3.42, "DD-r²SCAN": 3.59, "HISS": 3.97, "r²SCAN": 2.75}, "barrier_rests_on_an_extended_curve_in": "HSE06, DD-r²SCAN, HISS and r²SCAN", "barrier_on_the_curves_eV": {"HSE06": "over 2.5", "DD-r²SCAN": "over 2.5", "HISS": "over 2.5", "r²SCAN": "over 2.5"}, "Marcus's_barrier_eV": {"HSE06": "over 2.5", "DD-r²SCAN": "over 2.5", "HISS": "over 2.5", "r²SCAN": "over 2.5"}, "emitted_light_eV": {"HSE06": 3.17, "DD-r²SCAN": 3.34, "HISS": 3.7, "r²SCAN": 2.52}, "its_width_at_0_K_eV": {"HSE06": 0.25, "DD-r²SCAN": 0.25, "HISS": 0.26, "r²SCAN": 0.23}, "absorbed_light_that_frees_the_carrier_eV": {"HSE06": 3.69, "DD-r²SCAN": 3.87, "HISS": 4.26, "r²SCAN": 3.0}, "doubts_on_the_cross_section": "In HSE06 the capture releases over three times its relaxation energy, where one vibration gives far too little, and other routes usually take over. An attractive centre often captures much faster through its hydrogen-like states.", "direct_multiphonon_cross_section_at_300_K_cm²": {"HSE06": "under 1e-24", "DD-r²SCAN": "under 1e-24", "HISS": "under 1e-24", "r²SCAN": "under 1e-24"}, "in_HSE06": {"coupling_eV_per_u½Å": 0.015, "coupling_taken_at": "Co_C(0)", "Sommerfeld_factor_at_300_K": 17.0}}, "hole_capture": {"reaction": "Co_C(0) + h⁺ → Co_C(+1)", "centre": "neutral", "energy_released_eV": {"HSE06": 1.87, "DD-r²SCAN": 1.99, "HISS": 2.05, "r²SCAN": 1.61}, "barrier_on_the_curves_eV": {"HSE06": "over 2.5", "DD-r²SCAN": "over 2.5", "HISS": "over 2.5", "r²SCAN": "over 2.5"}, "Marcus's_barrier_eV": {"HSE06": 2.48, "DD-r²SCAN": "over 2.5", "HISS": "over 2.5", "r²SCAN": 1.96}, "emitted_light_eV": {"HSE06": 1.6, "DD-r²SCAN": 1.72, "HISS": 1.76, "r²SCAN": 1.36}, "its_width_at_0_K_eV": {"HSE06": 0.27, "DD-r²SCAN": 0.28, "HISS": 0.28, "r²SCAN": 0.26}, "absorbed_light_that_frees_the_carrier_eV": {"HSE06": 2.13, "DD-r²SCAN": 2.25, "HISS": 2.32, "r²SCAN": 1.84}, "doubts_on_the_cross_section": "In HSE06 the capture releases over three times its relaxation energy, where one vibration gives far too little, and other routes usually take over. The coupling is that of one of several orbitals of nearly the same energy, so the carrier's own may differ.", "direct_multiphonon_cross_section_at_300_K_cm²": {"HSE06": "under 1e-24", "DD-r²SCAN": "under 1e-24", "HISS": "under 1e-24", "r²SCAN": "under 1e-24"}, "in_HSE06": {"coupling_eV_per_u½Å": 0.027, "coupling_taken_at": "Co_C(+1)", "Sommerfeld_factor_at_300_K": 1.0}}, "agreement_between_methods": {"the_level_lies": {"in the gap's lower half": "HSE06, DD-r²SCAN, HISS and r²SCAN"}, "the_lower_barrier_on_the_curves_is": {"neither, within 0.05 eV or both too high": "HSE06, DD-r²SCAN, HISS and r²SCAN"}, "the_electron's_capture_is": {"inverted": "HSE06, DD-r²SCAN, HISS and r²SCAN"}, "the_hole's_capture_is": {"inverted": "HSE06, DD-r²SCAN, HISS and r²SCAN"}, "range_of_λ_among_the_hybrids_as_percent_of_its_mean": 6}, "atoms_in_HSE06": {"orbital_that_takes_the_carrier": "By Löwdin's projections at x = 0.5 and one k-point, which can make like atoms differ, it has 35% on Co1 (mostly d), 22% on C1 (mostly p) and 21% on C2 (mostly p), and 2% on the half of the atoms that is furthest from the defect.", "bonds_and_near_distances_that_change_most_Å_from_+1_to_0": ["C6–C2 1.512 → 1.474", "C5–C1 1.512 → 1.474", "C5–C7 1.540 → 1.520", "C8–C6 1.540 → 1.520", "C4–Co1 1.735 → 1.751", "C3–Co1 1.735 → 1.751"], "columns": "atom | place at x = 0, in Å from the defect's middle | move to x = 1, in Å | moments at x = 0 and 1, in μB", "nearest_atoms": ["Co1 | 0.00 0.00 0.00 | -0.10 0.00 0.00 | 0.00 0.56", "C1 | -1.00 1.00 -1.00 | 0.02 0.05 -0.05 | 0.00 0.11", "C2 | -1.00 -1.00 1.00 | 0.02 -0.05 0.05 | 0.00 0.11", "C3 | 1.00 -1.00 -1.00 | -0.02 0.03 0.03 | 0.00 -0.01", "C4 | 1.00 1.00 1.00 | -0.02 -0.03 -0.03 | 0.00 -0.01", "C5 | 0.00 1.80 -1.80 | 0.00 0.03 -0.03 | 0.00 0.02", "C6 | 0.00 -1.80 1.80 | 0.00 -0.03 0.03 | 0.00 0.02", "C7 | -0.90 2.69 -2.69 | 0.01 0.02 -0.02 | 0.00 0.02", "C8 | -0.90 -2.69 2.69 | 0.01 -0.02 0.02 | 0.00 0.02"]}, "curves_in_HSE06": {"columns": "x | Q in u½Å | the cell's energy in eV above its own minimum, of Co_C(+1) | of Co_C(0). Brackets mark a point that the curve leaves out, as one charge's electrons are changing their state there or before it, and a dash one that wasn't obtained.", "points": ["-3.18 | -3.10 | 2.603 | –", "-2.34 | -2.28 | 1.404 | –", "-1.53 | -1.49 | 0.599 | –", "-0.73 | -0.71 | 0.137 | (0.229)", "0.00 | 0.00 | 0.000 | 0.254", "0.25 | 0.24 | 0.016 | 0.145", "0.50 | 0.49 | 0.066 | 0.066", "0.75 | 0.73 | 0.150 | 0.017", "1.00 | 0.97 | 0.269 | 0.000", "1.73 | 1.68 | 0.823 | 0.152", "2.43 | 2.37 | 1.674 | 0.618", "3.12 | 3.04 | 2.811 | 1.413", "3.83 | 3.73 | 4.277 | 2.600"]}, "host_crystal": {"primitive_cell_Å": ["0.0000 1.7799 -1.7799", "-1.7799 -1.7799 0.0000", "0.0000 1.7799 1.7799"], "supercell_matrix": [[-3, 0, 3], [-3, 0, -3], [-3, -6, -3]], "nearest_image_Å": 10.7, "means_over_directions_in_r²SCAN": {"optical_permittivity": 5.78, "static_permittivity": 5.78}, "masses_of_one_band_and_valley_in_HSE06": {"electron": {"density_of_states": 0.48, "harmonic_mean": 0.37}, "hole": {"density_of_states": 0.61, "harmonic_mean": 0.33}}}, "run_times": ["HSE06 relaxation and search for lower electronic states in our DFT code, 3 runs (216 atoms): 24 to 35 s each on one H100.", "HSE06 in our DFT code: both charges' relaxations, the points of both curves, and the searches for lower electronic states (216 atoms): 367 s on one H100.", "HSE06 relaxation of the perfect supercell, and band edges in the primitive cell, in our DFT code (216 atoms): 9 s on one H200.", "HSE06 electron–phonon couplings with the band edges in our DFT code (216 atoms): 116 s on one H100.", "DD-r²SCAN in our DFT code: both charges' relaxations, the points of both curves, and the searches for lower electronic states (216 atoms): 436 s on one H100.", "DD-r²SCAN relaxation of the perfect supercell, and band edges in the primitive cell, in our DFT code (216 atoms): 16 s on one H200.", "HISS in our DFT code: both charges' relaxations, the points of both curves, and the searches for lower electronic states (216 atoms): 280 s on one H100.", "HISS relaxation of the perfect supercell, and band edges in the primitive cell, in our DFT code (216 atoms): 27 s on one H200.", "r²SCAN in our DFT code: both charges' relaxations, the points of both curves, and the searches for lower electronic states (216 atoms): 1,476 s on 32 vCPUs (AMD EPYC 9755).", "r²SCAN relaxation of the perfect supercell, and band edges in the primitive cell, in our DFT code (216 atoms): 22 s on 32 vCPUs (AMD EPYC)."]}